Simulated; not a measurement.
{"formula": "C13H20Br2O5", "space_group": "P1", "property": "electric field gradients and quadrupole couplings", "method": {"name": "r²SCAN+rVV10", "program": "dft", "known_error": "In our tests on 74 crystals, 83 quadrupole couplings of various elements lay typically 10% from the measured ones, and within 25% four times in five, though small ones can be far off."}, "notes": ["The gradients are for atoms at rest. Vzz is the tensor's principal value of largest size. A coupling is the size of eQVzz/h, for the isotope's tabulated quadrupole moment Q (Stone, IAEA, INDC(NDS)-0833, 2021). A site's number counts its element's sites in the structure's order.", "Our tests had no ²H. Where water or a CH₃, NH₃ or NH₄ group turns, a measured coupling is an average, and can be far smaller.", "The remaining notes are on the crystal's structure and ground state.", "In a crystal of molecules, the gap in r²SCAN+rVV10 was typically 35 to 45% narrower than by G₀W₀ in our tests."], "caution": "Some of these results are doubtful; see the notes after them.", "values": {"sites": {"C1": {"Vzz_1e21_V_per_m2": 3.74, "asymmetry": 0.34}, "C2": {"Vzz_1e21_V_per_m2": 4.24, "asymmetry": 0.25}, "C3": {"Vzz_1e21_V_per_m2": 5.08, "asymmetry": 0.21}, "C4": {"Vzz_1e21_V_per_m2": -1.1, "asymmetry": 0.98}, "C5": {"Vzz_1e21_V_per_m2": 1.03, "asymmetry": 0.55}, "C6": {"Vzz_1e21_V_per_m2": 3.18, "asymmetry": 0.38}, "C7": {"Vzz_1e21_V_per_m2": -3.73, "asymmetry": 0.98}, "C8": {"Vzz_1e21_V_per_m2": -0.54, "asymmetry": 0.82}, "C9": {"Vzz_1e21_V_per_m2": 4.69, "asymmetry": 0.17}, "C10": {"Vzz_1e21_V_per_m2": 3.91, "asymmetry": 0.36}, "C11": {"Vzz_1e21_V_per_m2": 4.04, "asymmetry": 0.18}, "C12": {"Vzz_1e21_V_per_m2": 3.51, "asymmetry": 0.46}, "C13": {"Vzz_1e21_V_per_m2": 0.97, "asymmetry": 0.9}, "H1": {"Vzz_1e21_V_per_m2": 2.61, "asymmetry": 0.06, "isotope": "2H", "quadrupole_coupling_size_MHz": 0.18, "highest_NQR_line_MHz": 0.138}, "H2": {"Vzz_1e21_V_per_m2": 2.69, "asymmetry": 0.04, "isotope": "2H", "quadrupole_coupling_size_MHz": 0.186, "highest_NQR_line_MHz": 0.141}, "H3": {"Vzz_1e21_V_per_m2": 2.63, "asymmetry": 0.06, "isotope": "2H", "quadrupole_coupling_size_MHz": 0.182, "highest_NQR_line_MHz": 0.139}, "H4": {"Vzz_1e21_V_per_m2": 2.58, "asymmetry": 0.08, "isotope": "2H", "quadrupole_coupling_size_MHz": 0.178, "highest_NQR_line_MHz": 0.138}, "H5": {"Vzz_1e21_V_per_m2": 2.66, "asymmetry": 0.06, "isotope": "2H", "quadrupole_coupling_size_MHz": 0.183, "highest_NQR_line_MHz": 0.14}, "H6": {"Vzz_1e21_V_per_m2": 2.84, "asymmetry": 0.02, "isotope": "2H", "quadrupole_coupling_size_MHz": 0.196, "highest_NQR_line_MHz": 0.148}, "H7": {"Vzz_1e21_V_per_m2": 2.6, "asymmetry": 0.03, "isotope": "2H", "quadrupole_coupling_size_MHz": 0.18, "highest_NQR_line_MHz": 0.136}, "H8": {"Vzz_1e21_V_per_m2": 2.68, "asymmetry": 0.04, "isotope": "2H", "quadrupole_coupling_size_MHz": 0.185, "highest_NQR_line_MHz": 0.141}, "H9": {"Vzz_1e21_V_per_m2": 2.73, "asymmetry": 0.03, "isotope": "2H", "quadrupole_coupling_size_MHz": 0.189, "highest_NQR_line_MHz": 0.143}, "H10": {"Vzz_1e21_V_per_m2": 2.86, "asymmetry": 0.04, "isotope": "2H", "quadrupole_coupling_size_MHz": 0.198, "highest_NQR_line_MHz": 0.15}, "H11": {"Vzz_1e21_V_per_m2": 2.77, "asymmetry": 0.05, "isotope": "2H", "quadrupole_coupling_size_MHz": 0.191, "highest_NQR_line_MHz": 0.146}, "H12": {"Vzz_1e21_V_per_m2": 2.62, "asymmetry": 0.05, "isotope": "2H", "quadrupole_coupling_size_MHz": 0.181, "highest_NQR_line_MHz": 0.138}, "H13": {"Vzz_1e21_V_per_m2": 3.59, "asymmetry": 0.19, "isotope": "2H", "quadrupole_coupling_size_MHz": 0.248, "highest_NQR_line_MHz": 0.198}, "H14": {"Vzz_1e21_V_per_m2": 2.71, "asymmetry": 0.04, "isotope": "2H", "quadrupole_coupling_size_MHz": 0.187, "highest_NQR_line_MHz": 0.143}, "H15": {"Vzz_1e21_V_per_m2": 2.62, "asymmetry": 0.05, "isotope": "2H", "quadrupole_coupling_size_MHz": 0.181, "highest_NQR_line_MHz": 0.138}, "H16": {"Vzz_1e21_V_per_m2": 2.71, "asymmetry": 0.03, "isotope": "2H", "quadrupole_coupling_size_MHz": 0.187, "highest_NQR_line_MHz": 0.142}, "H17": {"Vzz_1e21_V_per_m2": 2.69, "asymmetry": 0.07, "isotope": "2H", "quadrupole_coupling_size_MHz": 0.186, "highest_NQR_line_MHz": 0.142}, "H18": {"Vzz_1e21_V_per_m2": 2.71, "asymmetry": 0.04, "isotope": "2H", "quadrupole_coupling_size_MHz": 0.187, "highest_NQR_line_MHz": 0.142}, "H19": {"Vzz_1e21_V_per_m2": 2.62, "asymmetry": 0.05, "isotope": "2H", "quadrupole_coupling_size_MHz": 0.181, "highest_NQR_line_MHz": 0.138}, "H20": {"Vzz_1e21_V_per_m2": 2.66, "asymmetry": 0.05, "isotope": "2H", "quadrupole_coupling_size_MHz": 0.184, "highest_NQR_line_MHz": 0.141}, "O1": {"Vzz_1e21_V_per_m2": -16.5, "asymmetry": 0.92, "isotope": "17O", "quadrupole_coupling_size_MHz": 10.2, "highest_NQR_line_MHz": 2.74}, "O2": {"Vzz_1e21_V_per_m2": 15.3, "asymmetry": 0.31, "isotope": "17O", "quadrupole_coupling_size_MHz": 9.49, "highest_NQR_line_MHz": 2.79}, "O3": {"Vzz_1e21_V_per_m2": -18.4, "asymmetry": 0.99, "isotope": "17O", "quadrupole_coupling_size_MHz": 11.4, "highest_NQR_line_MHz": 3.02}, "O4": {"Vzz_1e21_V_per_m2": -18.6, "asymmetry": 0.97, "isotope": "17O", "quadrupole_coupling_size_MHz": 11.5, "highest_NQR_line_MHz": 3.06}, "O5": {"Vzz_1e21_V_per_m2": -14.8, "asymmetry": 0.02, "isotope": "17O", "quadrupole_coupling_size_MHz": 9.17, "highest_NQR_line_MHz": 2.75}, "Br1": {"Vzz_1e21_V_per_m2": 71.3, "asymmetry": 0.05, "Vzz_axis": "towards a neighbouring C", "isotope": "79Br", "quadrupole_coupling_size_MHz": 532, "highest_NQR_line_MHz": 266}, "Br2": {"Vzz_1e21_V_per_m2": 69.6, "asymmetry": 0.02, "Vzz_axis": "towards a neighbouring C", "isotope": "79Br", "quadrupole_coupling_size_MHz": 520, "highest_NQR_line_MHz": 260}}}, "structure": {"cell": {"a": 5.49, "b": 8.333, "c": 9.127, "alpha": 64.89, "beta": 89.79, "gamma": 89.54}, "sites": [["C", "1a", 0, 0, 0], ["C", "1a", 0.0054, 0.2326, 0.7358], ["C", "1a", 0.1267, 0.9643, 0.1591], ["C", "1a", 0.1687, 0.088, 0.8534], ["C", "1a", 0.4711, 0.8524, 0.6124], ["C", "1a", 0.6274, 0.41, 0.1172], ["C", "1a", 0.6712, 0.774, 0.7333], ["C", "1a", 0.7527, 0.338, 0.2829], ["C", "1a", 0.7879, 0.5141, 0.9697], ["C", "1a", 0.8478, 0.291, 0.8435], ["C", "1a", 0.9333, 0.1867, 0.3217], ["C", "1a", 0.9681, 0.9062, 0.3096], ["C", "1a", 0.9634, 0.4193, 0.9019], ["H", "1a", -0.0042, 0.1381, 0.4476], ["H", "1a", 0.0528, 0.5242, 0.7988], ["H", "1a", 0.0833, 0.8616, 0.4178], ["H", "1a", 0.0944, 0.2302, 0.2441], ["H", "1a", 0.1094, 0.3542, 0.9883], ["H", "1a", 0.23, 0.9958, 0.8051], ["H", "1a", 0.2397, 0.0757, 0.1472], ["H", "1a", 0.3274, 0.1447, 0.8856], ["H", "1a", 0.2929, 0.8124, 0.6685], ["H", "1a", 0.4872, 0.996, 0.5535], ["H", "1a", 0.4914, 0.8035, 0.5191], ["H", "1a", 0.494, 0.5082, 0.1173], ["H", "1a", 0.5977, 0.1814, 0.1117], ["H", "1a", 0.6063, 0.2951, 0.373], ["H", "1a", 0.673, 0.3439, 0.7857], ["H", "1a", 0.8466, 0.4463, 0.2966], ["H", "1a", 0.8505, 0.7968, 0.3199], ["H", "1a", 0.8877, 0.1801, 0.671], ["H", "1a", 0.8927, 0.6108, 0.9948], ["H", "1a", 0.9221, 0.8772, 0.0054], ["O", "1a", 0.4874, 0.2797, 0.0956], ["O", "1a", 0.6111, 0.612, 0.8435], ["O", "1a", 0.7973, 0.1208, 0.9738], ["O", "1a", 0.8126, 0.0458, 0.3016], ["O", "1a", 0.8643, 0.8448, 0.7321], ["Br", "1a", 0.1874, 0.4214, 0.5648], ["Br", "1a", 0.365, 0.7719, 0.1941]], "relaxed_in": "r²SCAN+rVV10", "starting_structure": "a measured one from the Crystallography Open Database"}, "ground_state": {"method": "r²SCAN+rVV10", "program": "dft", "energy_above_hull_meV_per_atom": 200, "magnetic_order": "none"}, "notes_on_the_results": {"notes": ["By Löwdin's projections, Br1's p orbital along the axis of Vzz holds 1.24 electrons, and the two across it 1.96 each on average; Br2's p orbital along the axis of Vzz holds 1.25 electrons, and the two across it 1.96 each on average. These counts move charge from anions to cations, so they compare only between sites with like neighbours, and to about 0.03 electron. In our tests such counts followed large changes of a gradient, but not always those of about 10%.", "Where the asymmetry is near 1, Vzz's sign and axis say little.", "The remaining notes are on the crystal's structure and ground state.", "Its volume ends 5% smaller than in the measured structure from which it began. The calculation leaves out thermal and zero-point expansion."]}, "run_times": {"this_property": ["r²SCAN+rVV10 single point with electric field gradients (40 atoms, 112 k-points): 21 s on 16 vCPUs (AMD EPYC).", "r²SCAN+rVV10 single point (40 atoms, 112 k-points): 38 s on 16 vCPUs (AMD EPYC).", "Together these used 16 vCPU-minutes."]}}